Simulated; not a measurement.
{"material": "Nb₆C₅ on GaSb(110)", "family": "metallic compounds on III–V and II–VI semiconductors", "design": {"semiconductor": "GaSb", "face": "(110)", "contact": "Nb6C5"}, "name": "Nb₆C₅ on GaSb(110)", "semiconductor": "GaSb", "semiconductor_face": "(110)", "contact": "Nb6C5", "contact_structure": "relaxed from COD 1536531", "contact_space_group": "C2/m", "spin": "none, so any magnetic order is left out", "terminating_element": null, "segregated_element": null, "method": "Periodic cells of alternating semiconductor and contact, each with two interfaces and its own orientation of the contact, which takes the strain. The learned potential PET-MAD chose each cell's endings and arrangement. Our DFT code then relaxed all but the semiconductor's middle in r²SCAN (PAW, 480 eV). A barrier joins r²SCAN's Fermi level to the bulk's HSE06 band edges through the electrostatic potential in that middle, with spin–orbit coupling in the valence edge. It and the interface energy are means of the cell's two interfaces. The interface energy is against the bulk semiconductor and the strained contact, whose strain energy is the learned potential's, at the chemical potentials given, which are in the middle of any range that is left free, and against the pure element for any added atoms. That with no reservoir has each cell at the potentials that favour it least, of those that the two crystals allow. A relaxation has settled once its forces are under 0.12 eV/Å and the next step promises under 0.03 eV, or once they are under 0.35 eV/Å and two steps have gained under 0.03 eV.", "check_against_measurements": {"summary": "This method failed its comparison with measurements on such contacts. Against 47 published barriers of cleanly laid contacts on III–V crystals, nearly all pure metals and two on an antimony-covered face, it was 0.30 eV off (root mean square), and 0.19 eV too low on average. The difference between two contacts on one crystal was 0.22 eV off, which is worse than the 0.17 eV of predicting none, though the difference between two semiconductors under one metal did beat that. These compounds, the ordered alloys and interface energies are unchecked. So these values are this method's, and aren't known to be a real contact's.", "properties": {}}, "notes": ["with one cell, the barrier is that of the arrangement found, and another search could give a different one", "every interface is clean and at 0 K; the search lets the outer 3 to 4 Å of each crystal mix, which for a reactive metal can take up most or all of the contact, as that may be only 11 Å thick", "the search is short and can miss the lowest arrangement, and the barriers have no image lowering or band bending", "the k-mesh is shifted to leave out the zone's centre, so states at a band's very edge aren't sampled; a negative barrier means that the Fermi level lies in the band, and its size is rough", "VASP supplied the band edges' small steps from the k-mesh to the true extrema, and the spin–orbit shift"], "electron_barrier_eV": 0.37, "hole_barrier_eV": 0.17, "hse06_band_gap_eV": 0.54, "interface_energy_J_per_m2": 1.17, "interface_energy_with_no_reservoir_J_per_m2": 1.87, "values_are": "means over the cells", "cells_without_a_result": 0, "barrier_standard_error_eV": 0.15, "barrier_standard_error_is": "from the difference between a cell's two interfaces", "chemical_potentials_against_the_elements_eV": {"Ga": -0.23, "Sb": -0.23, "Nb": -0.69, "C": -0.83}, "cells": [{"contact_face": "(010)", "contact_strains_percent": [-2.9, -3.3], "area_angstrom2": 53.2, "formula": "C28Ga27Nb40Sb26", "electron_barrier_eV": 0.37, "hole_barrier_eV": 0.17, "interface_energy_J_per_m2": 1.17, "rough_electron_barriers_at_the_semiconductors_upper_and_lower_faces_from_the_field_in_its_middle_eV": [0.52, 0.22], "k_mesh": [4, 4, 1], "largest_force_eV_per_angstrom": 0.114, "relaxation_settled": true, "thickest_mixed_layer_angstrom": 0.0, "contact_atoms": 68, "contact_atoms_over_3.6_angstrom_from_the_semiconductors": 47, "structure_from_the_learned_potential": {"lattice_angstrom": [[0.0, 6.132, 0.0], [-8.672, 0.0, 0.0], [3.065, -0.742, 43.916]], "species": ["C", "C", "C", "C", "Nb", "Nb", "Nb", "Nb", "Nb", "Nb", "Nb", "Nb", "C", "C", "C", "C", "Nb", "Nb", "Nb", "Nb", "Ga", "Ga", "Sb", "Sb", "Sb", "Sb", "Ga", "Ga", "Sb", "Sb", "Ga", "Ga", "Sb", "Sb", "Ga", "Ga", "Sb", "Sb", "Ga", "Ga", "Sb", "Sb", "Ga", "Ga", "Sb", "Sb", "Ga", "Ga", "Sb", "Sb", "Ga", "Ga", "Sb", "Sb", "Ga", "Ga", "Sb", "Sb", "Ga", "Ga", "Ga", "Sb", "Sb", "Ga", "Sb", "Ga", "Ga", "Sb", "Ga", "Sb", "Sb", "Ga", "Ga", "Nb", "Nb", "Nb", "Nb", "C", "C", "C", "C", "Nb", "Nb", "Nb", "Nb", "Nb", "Nb", "Nb", "Nb", "C", "C", "C", "C", "Nb", "Nb", "C", "C", "Nb", "Nb", "C", "C", "C", "C", "Nb", "Nb", "Nb", "Nb", "Nb", "Nb", "Nb", "Nb", "C", "C", "C", "C", "Nb", "Nb", "C", "C", "Nb", "Nb"], "cartesian_positions_angstrom": [[-7.391, 3.256, -16.475], [-3.055, 0.206, -16.474], [-3.056, 3.256, -16.469], [-7.392, 0.206, -16.469], [-5.224, 3.282, -16.379], [-0.888, 3.229, -16.375], [-5.224, 0.178, -16.371], [-0.886, 0.23, -16.37], [-3.048, 4.798, -14.98], [-7.417, 4.797, -14.979], [-3.063, 1.733, -14.936], [-7.364, 1.735, -14.935], [-5.233, 4.789, -14.838], [-0.898, 4.79, -14.815], [-0.879, 1.73, -14.805], [-5.215, 1.728, -14.783], [-0.895, 0.182, -13.303], [-5.232, 0.17, -13.299], [-5.215, 3.278, -13.301], [-0.881, 3.27, -13.299], [-7.344, 4.794, -12.222], [-3.001, 4.797, -12.22], [-3.008, 1.648, -11.9], [-7.338, 1.648, -11.899], [-4.433, 4.709, -9.837], [-0.097, 4.706, -9.835], [-2.272, 3.132, -9.719], [-6.607, 3.133, -9.718], [-2.143, 1.546, -7.596], [-6.479, 1.546, -7.595], [-8.642, 0.028, -7.577], [-4.306, 0.029, -7.577], [-4.336, 4.599, -5.42], [0.0, 4.599, -5.42], [-2.168, 3.066, -5.42], [-6.504, 3.066, -5.42], [-2.168, 1.533, -3.252], [-6.504, 1.533, -3.252], [0.0, 0.0, -3.252], [-4.336, 0.0, -3.252], [0.0, 4.599, -1.084], [-4.336, 4.599, -1.084], [-6.504, 3.066, -1.084], [-2.168, 3.066, -1.084], [-6.504, 1.533, 1.084], [-2.168, 1.533, 1.084], [-4.336, 0.0, 1.084], [0.0, 0.0, 1.084], [-4.336, 4.599, 3.252], [0.0, 4.599, 3.252], [-2.168, 3.066, 3.252], [-6.504, 3.066, 3.252], [-2.168, 1.533, 5.42], [-6.504, 1.533, 5.42], [0.0, 0.0, 5.42], [-4.336, 0.0, 5.42], [-8.672, 4.588, 7.561], [-4.335, 4.591, 7.588], [-6.491, 3.052, 7.613], [-2.179, 3.051, 7.614], [-8.672, 0.076, 9.656], [-6.455, 1.514, 9.798], [-2.218, 1.513, 9.801], [-4.336, 6.029, 9.817], [-8.667, 4.51, 11.666], [-6.379, 3.152, 11.922], [-2.285, 3.156, 11.92], [-4.333, 4.827, 12.188], [-8.658, 5.82, 13.854], [-6.483, 2.483, 14.678], [-2.172, 2.48, 14.676], [-6.403, 5.557, 15.107], [-2.246, 5.555, 15.111], [-8.663, 0.959, 16.159], [-4.325, 4.1, 16.179], [-4.327, 0.974, 16.181], [-8.662, 4.039, 16.193], [-4.331, 2.531, 17.66], [-8.665, 5.578, 17.704], [-8.666, 2.514, 17.709], [-4.329, 5.59, 17.736], [-6.486, 2.522, 17.816], [-2.172, 2.521, 17.816], [-2.137, 5.589, 17.873], [-6.518, 5.588, 17.874], [-4.329, 0.972, 19.252], [-4.328, 4.074, 19.256], [-8.664, 1.018, 19.265], [-8.666, 4.023, 19.267], [-2.162, 4.04, 19.357], [-6.497, 1.001, 19.359], [-6.498, 4.041, 19.363], [-2.162, 1.003, 19.364], [-2.077, 2.524, 20.977], [-6.411, 5.59, 20.979], [-4.328, 5.589, 20.95], [-8.664, 2.52, 20.958], [-6.576, 2.52, 20.976], [-2.242, 5.586, 20.978], [-2.159, 0.985, 22.57], [-6.494, 4.055, 22.57], [-6.495, 0.986, 22.594], [-2.159, 4.056, 22.594], [-4.346, 4.085, 22.664], [-8.682, 1.02, 22.667], [-4.308, 0.957, 22.667], [-8.644, 4.022, 22.666], [-2.141, 5.555, 24.137], [-6.477, 2.488, 24.137], [-2.178, 2.553, 24.136], [-6.513, 5.619, 24.138], [-4.327, 5.585, 24.212], [-8.664, 2.521, 24.213], [-4.328, 2.523, 24.235], [-8.665, 5.585, 24.236], [-8.58, 0.99, 25.828], [-4.245, 4.057, 25.827], [-2.16, 4.054, 25.851], [-6.495, 0.987, 25.848], [-4.406, 0.986, 25.827], [-0.072, 4.052, 25.827]]}, "structure_relaxed_in_r2scan": {"lattice_angstrom": [[0.0, 6.132, 0.0], [-8.672, 0.0, 0.0], [3.068, -0.777, 43.902]], "species": ["C", "C", "C", "C", "Nb", "Nb", "Nb", "Nb", "Nb", "Nb", "Nb", "Nb", "C", "C", "C", "C", "Nb", "Nb", "Nb", "Nb", "Ga", "Ga", "Sb", "Sb", "Sb", "Sb", "Ga", "Ga", "Sb", "Sb", "Ga", "Ga", "Sb", "Sb", "Ga", "Ga", "Sb", "Sb", "Ga", "Ga", "Sb", "Sb", "Ga", "Ga", "Sb", "Sb", "Ga", "Ga", "Sb", "Sb", "Ga", "Ga", "Sb", "Sb", "Ga", "Ga", "Sb", "Sb", "Ga", "Ga", "Ga", "Sb", "Sb", "Ga", "Sb", "Ga", "Ga", "Sb", "Ga", "Sb", "Sb", "Ga", "Ga", "Nb", "Nb", "Nb", "Nb", "C", "C", "C", "C", "Nb", "Nb", "Nb", "Nb", "Nb", "Nb", "Nb", "Nb", "C", "C", "C", "C", "Nb", "Nb", "C", "C", "Nb", "Nb", "C", "C", "C", "C", "Nb", "Nb", "Nb", "Nb", "Nb", "Nb", "Nb", "Nb", "C", "C", "C", "C", "Nb", "Nb", "C", "C", "Nb", "Nb"], "cartesian_positions_angstrom": [[-7.396, 3.291, -16.497], [-3.061, 0.245, -16.504], [-3.059, 3.29, -16.488], [-7.398, 0.243, -16.495], [-5.225, 3.32, -16.381], [-0.896, 3.276, -16.387], [-5.229, 0.22, -16.382], [-0.889, 0.267, -16.378], [-3.06, 4.84, -15.01], [-7.42, 4.836, -15.008], [-3.061, 1.769, -14.956], [-7.38, 1.77, -14.962], [-5.243, 4.836, -14.878], [-0.908, 4.836, -14.824], [-0.88, 1.779, -14.844], [-5.216, 1.781, -14.79], [-0.933, 0.214, -13.309], [-5.267, 0.202, -13.328], [-5.253, 3.352, -13.308], [-0.912, 3.34, -13.3], [-7.388, 4.889, -12.244], [-3.049, 4.891, -12.25], [-3.026, 1.696, -11.924], [-7.357, 1.691, -11.928], [-4.413, 4.615, -9.84], [-0.083, 4.614, -9.847], [-2.279, 3.053, -9.663], [-6.608, 3.06, -9.673], [-2.117, 1.485, -7.546], [-6.455, 1.488, -7.554], [-8.622, -0.02, -7.603], [-4.286, -0.019, -7.603], [-4.336, 4.599, -5.42], [0.0, 4.599, -5.42], [-2.168, 3.066, -5.42], [-6.504, 3.066, -5.42], [-2.168, 1.533, -3.252], [-6.504, 1.533, -3.252], [0.0, 0.0, -3.252], [-4.336, 0.0, -3.252], [0.0, 4.599, -1.084], [-4.336, 4.599, -1.084], [-6.504, 3.066, -1.084], [-2.168, 3.066, -1.084], [-6.504, 1.533, 1.084], [-2.168, 1.533, 1.084], [-4.336, 0.0, 1.084], [0.0, 0.0, 1.084], [-4.336, 4.599, 3.252], [0.0, 4.599, 3.252], [-2.168, 3.066, 3.252], [-6.504, 3.066, 3.252], [-2.168, 1.533, 5.42], [-6.504, 1.533, 5.42], [0.0, 0.0, 5.42], [-4.336, 0.0, 5.42], [-8.67, 4.59, 7.57], [-4.334, 4.589, 7.589], [-6.492, 3.05, 7.623], [-2.176, 3.05, 7.623], [-8.67, 0.067, 9.681], [-6.446, 1.512, 9.82], [-2.22, 1.513, 9.821], [-4.333, 6.022, 9.823], [-8.666, 4.481, 11.683], [-6.358, 3.143, 11.944], [-2.301, 3.142, 11.948], [-4.33, 4.853, 12.217], [-8.663, 5.881, 13.816], [-6.496, 2.489, 14.682], [-2.15, 2.472, 14.679], [-6.443, 5.551, 15.105], [-2.209, 5.541, 15.104], [-8.659, 0.975, 16.14], [-4.33, 4.121, 16.153], [-4.32, 0.979, 16.172], [-8.664, 4.053, 16.191], [-4.324, 2.537, 17.65], [-8.662, 5.582, 17.685], [-8.663, 2.525, 17.724], [-4.326, 5.603, 17.732], [-6.486, 2.529, 17.822], [-2.165, 2.522, 17.823], [-2.144, 5.591, 17.884], [-6.508, 5.589, 17.882], [-4.33, 0.974, 19.251], [-4.322, 4.082, 19.247], [-8.66, 1.011, 19.244], [-8.664, 4.031, 19.261], [-2.159, 4.044, 19.354], [-6.492, 1.01, 19.357], [-6.493, 4.045, 19.367], [-2.16, 1.006, 19.37], [-2.071, 2.53, 20.96], [-6.416, 5.593, 20.97], [-4.327, 5.593, 20.953], [-8.662, 2.519, 20.959], [-6.581, 2.521, 20.961], [-2.238, 5.589, 20.972], [-2.161, 0.992, 22.541], [-6.491, 4.055, 22.543], [-6.493, 0.992, 22.566], [-2.16, 4.056, 22.567], [-4.34, 4.088, 22.674], [-8.676, 1.022, 22.668], [-4.313, 0.959, 22.681], [-8.647, 4.03, 22.67], [-2.142, 5.567, 24.102], [-6.483, 2.492, 24.101], [-2.174, 2.551, 24.096], [-6.514, 5.62, 24.105], [-4.326, 5.587, 24.206], [-8.664, 2.526, 24.204], [-4.33, 2.528, 24.225], [-8.663, 5.588, 24.227], [-8.579, 0.996, 25.804], [-4.251, 4.059, 25.799], [-2.165, 4.057, 25.819], [-6.491, 0.99, 25.823], [-4.402, 0.989, 25.803], [-0.082, 4.051, 25.802]]}}], "notes_on_the_results": {"notes": ["the search could add or remove atoms at the chemical potentials given, as if from a reservoir, and the interface energy includes what that gained; had the two crystals been their only source, with pure elements left over, the same cells would give 1.87 J/m², or less if those elements reacted in turn", "the calculated gap is 0.2 to 0.4 eV narrower than the measured one"]}, "run_times": ["structure search with the learned potential PET-MAD (121 atoms): 579 s on 16 vCPUs (AMD EPYC).", "r²SCAN relaxation in our DFT code (121 atoms): 82 s on 16 vCPUs (AMD EPYC).", "r²SCAN single point in our DFT code (121 atoms): 340 s on 16 vCPUs (AMD EPYC)."]}